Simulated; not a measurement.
{"formula": "La2NiAl6Si4", "space_group": "R-3m", "property": "relaxed structure and formation energy", "method": {"name": "r²SCAN", "program": "dft", "known_error": "On alloys and other crystals with few anions or none in our tests, it missed measured formation enthalpies by 0.05 eV per atom and volumes by 1.5% on average. Its competing phases and elements may have used any of our builds. Put on one zero, their energies agreed within 0.13 meV per atom in nine of ten, but about one magnetic run in fifty ended in another state."}, "notes": ["A learned potential took the relaxation's first steps, and DFT finished it. No distortion of lower symmetry was looked for, except any that an order of spins or orbitals brings, so the crystal may be unstable against one.", "The hull is built from a list of measured and predicted phases of these elements, in the same method. Most of those were relaxed by a learned potential and then loosely by DFT, which in a few left the potential's cell as it was.", "In our tests the cohesive energies of 22 transition metals missed by 0.4 eV per atom on average, and a compound carries its elements' errors in proportion.", "The states at the Fermi level are averaged over about 0.1 eV.", "A label such as Al1 counts that element's sites, in the structure's order.", "The formation energy is relative to double hcp La, ferromagnetic fcc Ni, fcc Al and diamond Si.", "Our list of phases has no other structure of this formula, so none was compared."], "structure": {"cell": {"a": 4.144, "c": 52.792}, "sites": [["La", "6c", 0, 0, 0.4314], ["Ni", "3a", 0, 0, 0], ["Al", "6c", 0, 0, 0.0453], ["Al", "6c", 0, 0, 0.1842], ["Al", "6c", 0, 0, 0.321], ["Si", "6c", 0, 0, 0.136], ["Si", "6c", 0, 0, 0.2709]], "relaxed_in": "r²SCAN", "before_relaxation": {"source": "a calculated one, made by putting other elements into a structure from the Materials Project or the Crystallography Open Database and relaxing it with the learned potential PET-OMat", "space_group": "R-3m", "cell": {"a": 4.174, "c": 52.324}, "sites": [["La", "6c", 0, 0, 0.4323], ["Ni", "3a", 0, 0, 0], ["Al", "6c", 0, 0, 0.0463], ["Al", "6c", 0, 0, 0.1848], ["Al", "6c", 0, 0, 0.3205], ["Si", "6c", 0, 0, 0.1358], ["Si", "6c", 0, 0, 0.2704]]}}, "values": {"formation_energy_eV_per_atom": -0.484, "energy_above_hull_meV_per_atom": 0, "cohesive_energy_eV_per_atom": 4.54, "band_gap_eV": 0.0, "states_at_fermi_level_per_eV_per_atom": 0.22, "unenhanced_sommerfeld_coefficient_mJ_per_K2_per_mol_of_atoms": 0.53, "density_g_per_cm3": 3.88, "volume_Å3_per_atom": 20.13, "magnetic_order": "none", "dimensions_of_bonding": 3, "is_polar": false, "nearest_neighbours_Å": {"Ni–Al": 2.39, "Al–Si": 2.49, "La–Si": 3.04}, "neighbours": {"La": "6 Si (3 at 3.04 and 3 at 3.12 Å) [octahedron, angles 83 to 95°]", "Ni": "8 Al (2 at 2.39 and 6 at 2.48 Å) [cube]", "Al1": "1 Ni at 2.39 Å, 3 Si at 2.56 Å and 3 Al at 2.96 Å", "Al2": "4 Si (3 at 2.49 and 1 at 2.54 Å) and 3 Al at 3.02 Å", "Al3": "3 Ni at 2.48 Å, 1 Si at 2.64 Å and 6 Al (3 at 2.72 and 3 at 2.96 Å)", "Si1": "4 Al (3 at 2.49 and 1 at 2.54 Å) and 3 La at 3.12 Å", "Si2": "4 Al (3 at 2.56 and 1 at 2.64 Å) and 3 La at 3.04 Å"}, "shortest_distances_of_other_pairs_Å": {"La–Al": 3.61}, "lowest_mixture_of_other_formulas": [{"formula": "LaAl2Si2", "space_group": "P-3m1", "share_of_atoms": 0.769, "formation_energy_eV_per_atom": -0.459, "structure_is_from": "the Materials Project"}, {"formula": "Ni2Al3", "space_group": "P-3m1", "share_of_atoms": 0.128, "formation_energy_eV_per_atom": -0.64, "structure_is_from": "the Materials Project"}, {"formula": "NiAl3", "space_group": "Pnma", "share_of_atoms": 0.103, "formation_energy_eV_per_atom": -0.412, "structure_is_from": "the Materials Project"}], "energy_above_that_mixture_meV_per_atom": -6}, "notes_on_the_results": {"notes": ["No moments survive from a start with parallel spins."]}, "run_times": {"relaxation_and_ground_state": ["The learned potential PET-OMat, first guess at the structure, which DFT may not use (13 atoms): 9 s on 4 vCPUs (AMD EPYC).", "r²SCAN single point, 4 runs (13 atoms): from 11 s (169 k-points, light settings) to 18 s (169 k-points, spin-polarised, light settings) on 4 vCPUs (AMD EPYC), summing to 60 s.", "r²SCAN relaxation (13 atoms, 196 k-points, 6 steps): 9 s on 16 vCPUs (AMD EPYC).", "r²SCAN single point with band energies (13 atoms, 200 k-points, bands at 111 k-points): 8 s on 16 vCPUs (AMD EPYC).", "Together these used 9.1 vCPU-minutes."]}}